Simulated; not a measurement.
{"formula": "C15H10BrFO", "space_group": "P-1", "property": "refractive index and optical absorption", "method": {"name": "r²SCAN+rVV10 by independent particles, moved to HSE06's gap, without excitons, local fields, phonons or spin–orbit coupling", "program": "dft", "known_error": "In our tests on three crystals of molecules or rare-gas atoms the refractive index was 6 to 9% too high, partly because their relaxed cells are denser than the measured ones."}, "notes": ["Local fields, which are strong in a molecule or a molecular ion, would lower the index most along its bonds, and can halve the birefringence, though they hardly changed a carbonate's.", "The onsets rest on HSE06's gap, which is too narrow in such crystals, and leave out excitons, which lower a real edge and so take back much of that error, or reverse it. In our two tests, that gap lay 0.3 and 0.4 eV above the measured edge of absorption.", "Coordinates of k are in the reciprocal axes of the conventional cell.", "The remaining notes are on the crystal's structure and ground state.", "In a crystal of molecules, the gap in r²SCAN+rVV10 was typically 35 to 45% narrower than by G₀W₀ in our tests."], "structure": {"cell": {"a": 5.806, "b": 7.26, "c": 13.895, "alpha": 92.09, "beta": 96.61, "gamma": 92.69}, "sites": [["C", "2i", 0.0067, 0.0651, 0.1713], ["C", "2i", 0.0923, 0.9009, 0.6365], ["C", "2i", 0.1125, 0.0286, 0.3402], ["C", "2i", 0.1642, 0.009, 0.2455], ["C", "2i", 0.1927, 0.5142, 0.2405], ["C", "2i", 0.2034, 0.862, 0.8087], ["C", "2i", 0.2429, 0.5743, 0.1511], ["C", "2i", 0.25, 0.8482, 0.7118], ["C", "2i", 0.3368, 0.7693, 0.9761], ["C", "2i", 0.3583, 0.533, 0.3211], ["C", "2i", 0.3665, 0.3319, 0.7782], ["C", "2i", 0.3726, 0.801, 0.884], ["C", "2i", 0.423, 0.3903, 0.6898], ["C", "2i", 0.4637, 0.6513, 0.1414], ["C", "2i", 0.4731, 0.2846, 0.9535], ["H", "2i", 0.0462, 0.051, 0.0971], ["H", "2i", 0.0228, 0.4527, 0.2482], ["H", "2i", 0.1289, 0.8915, 0.5619], ["H", "2i", 0.1102, 0.5592, 0.0895], ["H", "2i", 0.1666, 0.7817, 1], ["H", "2i", 0.1961, 0.2719, 0.7865], ["H", "2i", 0.3247, 0.9489, 0.2315], ["H", "2i", 0.3182, 0.4891, 0.3912], ["H", "2i", 0.4119, 0.7926, 0.6955], ["H", "2i", 0.4561, 0.2245, 0.1366], ["O", "2i", 0.2687, 0.2759, 0.9695], ["Br", "2i", 0.1971, 0.3701, 0.5786], ["F", "2i", 0.2677, 0.9743, 0.4117]], "relaxed_in": "r²SCAN+rVV10", "starting_structure": "a measured one from the Crystallography Open Database"}, "values": {"refractive_index_at_long_wavelengths": 1.89, "electronic_permittivity": 3.62, "refractive_index_at_589_nm": 1.99, "refractive_index_at_589_nm_by_polarisation": {"at 17° from b": 1.61, "at 21° from a": 1.93, "at 31° from c": 2.43}, "birefringence_at_long_wavelengths": 0.626, "birefringence_at_589_nm": 0.821, "abbe_number": 9.1, "onset_of_direct_absorption_at_1_per_μm_eV": 3.13, "onset_above_band_gap_eV": 0.18, "onset_of_direct_absorption_at_10_per_μm_eV": 3.22, "direct_absorption_at_589_nm_per_μm": 0, "efficiency_of_an_ideal_solar_cell_0.5_μm_thick_by_direct_absorption_percent": 3.5}, "ground_state": {"method": "r²SCAN+rVV10", "program": "dft", "energy_above_hull_meV_per_atom": 232, "magnetic_order": "none"}, "notes_on_the_results": {"notes": ["Every transition is moved up by 0.70 eV, which makes the least direct gap 2.94 eV, as in HSE06. That is also its band gap.", "The transition across r²SCAN+rVV10's least direct gap, at the zone-boundary point k = (−0.5, 0.5, 0.5), is forbidden or nearly so: its Kane energy 2|p|²/m is under 0.01 eV. The first transition at that point whose mean Kane energy is 1 eV or more lies 0.70 eV higher.", "Some polarisation reaches 1 per μm at 3.06 eV, and at 4.14 eV all of them do, a spread of 1.09 eV. The first polarisation lies at 33° from c and the last at 24° from b, 82° apart.", "Up to 10 eV, the mean ε₂, smoothed by 0.1 eV, has peaks of 5.7 at 3.6 eV, 1.3 at 4.4 eV, 4.5 at 5.9 eV and 1.6 at 7.5 eV.", "The mean indices, the absorption, its onsets and the efficiency are from n and k averaged over the three principal polarisations, whose permittivities are the eigenvalues of the complex tensor. The electronic permittivity is the mean of those eigenvalues in the static limit, and so needn't be the mean index squared.", "Sunlight (AM1.5G) offers 2.2 mA/cm² above the band gap of 2.94 eV, of which a film 500 nm thick on a mirror, with no reflection at its front, absorbs 1.4. With only the radiative loss of a perfect absorber with that gap, a film's efficiency would be 3.5%."]}, "run_times": {"this_property": ["HSE06 single point with band energies (56 atoms, 24 k-points, bands at 4 k-points): 45 s on 32 vCPUs (Intel Xeon).", "r²SCAN+rVV10 single point with independent-particle optics (56 atoms, 32 k-points, 229 bands, k·p interpolation between the k-points): 52 s on 16 vCPUs (Intel Xeon).", "r²SCAN+rVV10 single point with independent-particle optics (56 atoms, 32 k-points, 1 k-point for the optics, 73 empty bands): 21 s on 16 vCPUs (AMD EPYC).", "Together these used 43 vCPU-minutes."]}}